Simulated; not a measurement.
{"formula": "Lu3Mn3Ga2Si", "space_group": "P-62m", "property": "magnetic ground state among collinear orders", "method": {"name": "r²SCAN", "program": "dft", "known_error": "On metals of V to Ni other than oxides and halides in our tests, it told rightly whether a magnet has a net moment or is an antiferromagnet in 82 of 96, made strong magnets' net moments 14% too large on average, and gave moments to 13 of 22 that have no magnetic order. Its competing phases and elements may have used one too. Put on one zero, their energies agreed within 0.13 meV per atom in nine of ten, but about one magnetic run in fifty ended in another state."}, "notes": ["The moments are spins alone, and a site's is that within a sphere whose radius is about 0.4 of its atom's shortest bond.", "r²SCAN can give a metal moments that are too large, or that the real one lacks, and can choose the wrong order.", "r²SCAN's large moments on Mn made several metals' volumes over 5% too large in our tests."], "caution": "Some of these results are doubtful; see the notes after them.", "values": {"magnetic_order": "antiferromagnetic", "kind_of_order_is_decided_in_this_method": true, "net_moment_μB_per_formula_unit": 0.0, "site_moments_μB": {"Lu": [0.06, -0.06, 0.03, -0.03, 0.0], "Mn": [3.75, -3.75, 3.68, -3.68], "Ga": [0.11, -0.11, 0.0]}, "list_of_orders": [{"order": "the ground state's order (spins opposed in 2/3 of the Mn–Mn pairs at 2.93 Å, none at 3.92 Å, 1/3 at 4.75 Å and 2/3 at 7.05 Å)", "energy_meV_per_magnetic_atom": -109}, {"order": "spins opposed in 2/3 of the Mn–Mn pairs at 2.93 Å, none at 3.92 Å, 2/3 at 4.75 Å and none at 7.05 Å", "energy_meV_per_magnetic_atom": -76}, {"order": "spins opposed in 2/3 of the Mn–Mn pairs at 2.93 Å, all at 3.92 Å, 2/3 at 4.75 Å and none at 7.05 Å", "energy_meV_per_magnetic_atom": -36}, {"order": "spins opposed in 2/3 of the Mn–Mn pairs at 2.93 Å, all at 3.92 Å, 2/3 at 4.75 Å and 2/3 at 7.05 Å", "energy_meV_per_magnetic_atom": -35}, {"order": "parallel spins", "energy_meV_per_magnetic_atom": 0}]}, "structure": {"cell": {"a": 6.936, "c": 4.05}, "sites": [["Lu", "3f", 0.4168, 0, 0], ["Mn", "3g", 0.7682, 0, 0.5], ["Ga", "2d", "1/3", "2/3", 0.5], ["Si", "1a", 0, 0, 0]], "relaxed_in": "r²SCAN", "starting_structure": "a measured one from the Crystallography Open Database"}, "ground_state": {"method": "r²SCAN", "program": "dft", "energy_above_hull_meV_per_atom": 14}, "notes_on_the_results": {"notes": ["By their coarse meshes of k-points, the list's energies can be several meV off.", "Spins are opposed in 2/3 of the Mn–Mn pairs at 2.78 Å. The spins form (100) layers 1.4 to 3.2 Å apart, three up and three down.", "This is the lowest state found from nine collinear starts. The list's distances and energies, per Mn, are from rougher runs with fewer k-points, on the structure relaxed from parallel spins. With the two compared states relaxed and with the full k-points, this state lies 136 meV per Mn below parallel spins. The list leaves out further states, from −34 up.", "By our own fit to the orders' energies, the couplings compete. So a non-collinear order, which this search leaves out, is likely to be lower.", "In its magnetic order, a distortion strains the crystal by up to 0.4% and shifts atoms by up to 0.03 Å, which is averaged out in the structure that is given."]}}